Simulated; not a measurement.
{"formula": "C4H10N4O2", "space_group": "C2/c", "property": "spin–orbit splittings at the band edges", "method": {"name": "r²SCAN with spin–orbit coupling", "program": "dft", "known_error": "In our tests on 11 semiconductors with no atom heavier than tellurium, r²SCAN's split-off energies were typically 5% under the measured ones (in Carrier and Wei, arXiv:cond-mat/0403409), while its gaps are usually too narrow, and its spin splittings have had only one test against measurement (Sakano et al., arXiv:1205.3005)."}, "notes": ["The bands, and so the gap, were made self-consistent with spin–orbit coupling, with no atom moved.", "The crystal has an inversion, which with time reversal keeps every level twofold, so no band's spins are split.", "Coordinates of k are in the reciprocal axes of the conventional cell.", "The remaining notes are on the crystal's structure and ground state.", "In a crystal of molecules, the gap in r²SCAN+rVV10 was typically 35 to 45% narrower than by G₀W₀ in our tests."], "caution": "The crystal's structure or ground state is in some doubt; see the notes after the results.", "structure": {"cell": {"a": 5.602, "b": 10.024, "c": 11.788, "beta": 90.81}, "sites": [["C", "8f", 0.0473, 0.079, 0.1891], ["C", "8f", 0.2738, 0.0623, 0.9026], ["H", "8f", -0.0242, 0.1651, 0.1431], ["H", "8f", 0.1303, 0.3874, 0.1653], ["H", "8f", 0.1481, 0.4648, 0.5813], ["H", "8f", 0.2418, 0.0831, 0.1893], ["H", "8f", 0.2831, 0.1256, 0.9775], ["O", "8f", 0.0488, 0.2491, 0.5991], ["N", "8f", 0.0259, 0.0418, 0.8694], ["N", "8f", 0.1282, 0.1407, 0.6328]], "relaxed_in": "r²SCAN+rVV10", "starting_structure": "a measured one from the Crystallography Open Database"}, "values": {"r²SCAN_gap_without_the_coupling_eV": 3.18, "r²SCAN_gap_with_the_coupling_eV": 3.18, "valence_top_at": "Γ", "conduction_bottom_at": "near k = (0.38, 0.88, 0.08)", "valence_spin_splitting_meV": 0, "valence_spin_splitting_coefficient_α_eV_Å": 0, "conduction_spin_splitting_meV": 0, "conduction_spin_splitting_coefficient_α_eV_Å": 0}, "ground_state": {"method": "r²SCAN+rVV10", "program": "dft", "energy_above_hull_meV_per_atom": 402, "magnetic_order": "none"}, "notes_on_the_results": {"notes": ["Without the coupling, neither edge is a threefold level that lies clear of the other bands, so no split-off energy is given.", "The remaining notes are on the crystal's structure and ground state.", "Its volume ends 14% smaller and its cell's c ends 12% shorter than in the measured structure from which it began. The calculation leaves out thermal and zero-point expansion.", "Another structure of this formula, a measured one (COD 4503129) in space group P-1, made of separate CH₄ON₂ and C₃H₆ON₂ groups, lies 334 meV per atom below the crystal."]}, "run_times": {"this_property": ["r²SCAN single point (40 atoms, 30 k-points): 21 s on 4 vCPUs (Intel Xeon).", "r²SCAN single point (40 atoms, 120 k-points): 8 s on 16 vCPUs (AMD EPYC).", "r²SCAN single point with band energies, 2 runs (40 atoms, 30 k-points): 10 s (bands at 83 k-points) and 11 s (bands at 66 k-points) on 16 vCPUs (AMD EPYC).", "r²SCAN+SOC single point with band energies (40 atoms, 30 k-points, with a search for the band edges over many further k-points): 23 s on 16 vCPUs (AMD EPYC).", "Together these used 15 vCPU-minutes."]}}